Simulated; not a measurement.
{"formula": "Ni5Ti(PO4)6", "space_group": "R3", "property": "relaxed structure and formation energy", "method": {"name": "r²SCAN+U (U = 2.4 eV on Ni and 1.4 eV on Ti)", "program": "dft", "known_error": "On oxides and halides with a U in our tests, it missed measured formation enthalpies by 0.03 eV per atom and volumes by 1% on average. Its competing phases and elements may have used any of our builds. Put on one zero, their energies agreed within 0.13 meV per atom in nine of ten, but about one magnetic run in fifty ended in another state."}, "notes": ["DFT took every step of the relaxation. No distortion of lower symmetry was looked for, except any that an order of spins or orbitals brings, so the crystal may be unstable against one.", "The hull is built from a list of measured and predicted phases of these elements, in the same method. Most of those were relaxed by a learned potential and then loosely by DFT, which in a few left the potential's cell as it was.", "The energies of the metals with a U, and of O₂, F₂ and Cl₂, each have a shift that is fitted to measured formation enthalpies.", "The states at the Fermi level are averaged over about 0.1 eV.", "A label such as Ni1 counts that element's sites, in the structure's order.", "The formation energy is relative to Ni's fitted energy, Ti's fitted energy, black P (measured enthalpies usually start from red P or else from white P, which lies higher) and O₂'s fitted energy.", "r²SCAN+U can choose the wrong magnetic order, or give one to a crystal that really has none."], "caution": "Some of these results are doubtful; see the notes after them.", "structure": {"cell": {"a": 8.495, "c": 20.28}, "sites": [["Ni", "3a", 0, 0, 0], ["Ni", "3a", 0, 0, 0.1398], ["Ni", "3a", 0, 0, 0.2798], ["Ni", "3a", 0, 0, 0.5017], ["Ni", "3a", 0, 0, 0.6417], ["Ti", "3a", 0, 0, 0.7856], ["P", "9b", 0.0009, 0.3006, 0.8917], ["P", "9b", 0.0384, 0.6704, 0.0591], ["O", "9b", -0.0118, 0.7965, 0.454], ["O", "9b", -0.009, 0.8218, 0.067], ["O", "9b", 0.0389, 0.2228, 0.9546], ["O", "9b", 0.0413, 0.1929, 0.5704], ["O", "9b", 0.1434, 0.6879, 0.9955], ["O", "9b", 0.1498, 0.4732, 0.499], ["O", "9b", 0.1539, 0.4931, 0.8784], ["O", "9b", 0.179, 0.7014, 0.3838]], "relaxed_in": "r²SCAN+U (U = 2.4 eV on Ni and 1.4 eV on Ti)", "before_relaxation": {"source": "a calculated one from the Materials Project", "space_group": "R3", "cell": {"a": 8.622, "c": 20.689}, "sites": [["Ni", "3a", 0, 0, 0], ["Ni", "3a", 0, 0, 0.1413], ["Ni", "3a", 0, 0, 0.2825], ["Ni", "3a", 0, 0, 0.4997], ["Ni", "3a", 0, 0, 0.6414], ["Ti", "3a", 0, 0, 0.7878], ["P", "9b", 0.0005, 0.2979, 0.8927], ["P", "9b", 0.0373, 0.6678, 0.0584], ["O", "9b", 0.0045, 0.8035, 0.4528], ["O", "9b", 0.0103, 0.8319, 0.0684], ["O", "9b", 0.0162, 0.2108, 0.9548], ["O", "9b", 0.0191, 0.1829, 0.5684], ["O", "9b", 0.135, 0.6754, 0.9963], ["O", "9b", 0.1545, 0.4725, 0.5003], ["O", "9b", 0.1648, 0.4834, 0.8791], ["O", "9b", 0.1686, 0.6794, 0.3851]]}}, "values": {"formation_energy_eV_per_atom": -2.003, "energy_above_hull_meV_per_atom": 126, "band_gap_eV": 0.0, "states_at_fermi_level_per_eV_per_atom": 0.18, "unenhanced_sommerfeld_coefficient_mJ_per_K2_per_mol_of_atoms": 0.42, "density_g_per_cm3": 3.58, "volume_Å3_per_atom": 11.74, "magnetic_order": "ferrimagnetic", "kind_of_order_is_decided_in_this_method": true, "net_moment_μB_per_formula_unit": 2.0, "dimensions_of_bonding": 3, "is_polar": true, "nearest_neighbours_Å": {"P–O": 1.51, "Ti–O": 1.86, "Ni–O": 1.94}, "neighbours": {"Ni1, Ni3 and Ni4": "6 O at 1.94 to 2.04 Å [NiO₆ octahedron, angles 79 to 100°]", "Ni2 and Ni5": "6 O at 2.08 to 2.13 Å [NiO₆ octahedron, angles 74 to 105°]", "Ti": "6 O (3 at 1.86 and 3 at 2.03 Å) [TiO₆ octahedron, angles 78 to 99°]", "P1 and P2": "4 O at 1.51 to 1.56 Å", "O1, O3 and O5": "1 P at 1.51 to 1.54 Å and 1 Ni at 1.94 to 1.98 Å (P–O–Ni 146 to 153°)", "O2, O4 and O7": "1 P at 1.52 to 1.54 Å and 2 Ni at 2.01 to 2.09 Å", "O6": "1 P at 1.54 Å and 1 Ti at 1.86 Å (P–O–Ti 158°)", "O8": "1 P at 1.56 Å, 1 Ti at 2.03 Å and 1 Ni at 2.13 Å"}, "shortest_distances_of_other_pairs_Å": {"Ni–Ni": 2.84, "Ni–Ti": 2.92}, "lowest_mixture_of_other_formulas": [{"formula": "Ni3(PO4)2", "space_group": "P2_1/c", "share_of_atoms": 0.361, "formation_energy_eV_per_atom": -1.996, "structure_is_from": "the Materials Project"}, {"formula": "Ni2P2O7", "space_group": "P2_1/c", "share_of_atoms": 0.306, "formation_energy_eV_per_atom": -2.1, "structure_is_from": "the Materials Project"}, {"formula": "TiP2O7", "space_group": "P2_1/c", "share_of_atoms": 0.278, "formation_energy_eV_per_atom": -2.761, "structure_is_by_analogy": true}, {"formula": "O2", "share_of_atoms": 0.056}], "energy_above_that_mixture_meV_per_atom": 126}, "notes_on_the_results": {"notes": ["Through their 6 O, Ni1, Ni3 and Ni4 each share a face with 1 Ni, and corners with 6 P. Through its 6 O, Ni2 shares faces with 2 Ni, and corners with 6 P. Through its 6 O, Ni5 shares faces with 1 Ni and 1 Ti, and corners with 6 P. Through its 6 O, Ti shares a face with 1 Ni, and corners with 6 P. Through its 4 O, each P shares corners with 5 Ni and 1 Ti.", "Started from a learned potential's guess instead, DFT ends with 7 of the 36 atoms over 0.15 Å from the places that are given, by up to 0.44 Å for O. That is 29 meV higher for all 36 atoms together, though on another k-mesh.", "No other structure of this formula was found to lie lower.", "The Ni ions lie on a symmetry axis and, by a rough count from the net moment, may have their d level partly filled, and no run started from a Jahn–Teller distortion that alternates from ion to ion. So r²SCAN+U could have missed a gap that needs such a distortion, or an order of the orbitals or charges.", "Occupations of the d shells' natural orbitals, out of 1 for each spin, with U = 2.4 eV on Ni and 1.4 eV on Ti: Ni1, majority 1.00, 0.99 × 2, 0.93 × 2 and minority 1.00 × 3, 0.16 × 2; Ni2, majority 1.00 × 3, 0.99 × 2 and minority 1.00 × 3, 0.11 × 2; Ni3, majority 1.00 × 3, 0.99 × 2 and minority 0.99, 0.93 × 2, 0.14 × 2; Ni4, majority 1.00 × 3, 0.91 × 2 and minority 1.00 × 3, 0.16 × 2. Other sites are left out.", "The electrons with a U may settle in several states, and this is the lowest that a search found in this cell.", "Its Fermi level lies about 0.6 eV below a gap of about 2.6 eV, with 4 holes between them for every 36 atoms.", "The crystal comes out as a metal with its U, which suits insulators: a U favours moments, and an order of charges or orbitals that would open a gap can be missed."]}, "run_times": {"relaxation_and_ground_state": ["The learned potential PET-OMat, first guess at the structure, which DFT may not use (36 atoms): 18 s on 4 vCPUs (AMD EPYC).", "r²SCAN+U single point, 21 runs (spin-polarised): from 39 s (36 atoms, 3×3×3 k-mesh) to 13 min (72 atoms, 32 k-points, light settings) on 16 vCPUs, summing to 78 min.", "r²SCAN+U search for the lowest filling of the orbitals, 5 runs (36 atoms, spin-polarised, light settings): from 43 s to 24 min (both of those: 9 k-points) on 4 vCPUs (AMD EPYC), summing to 47 min.", "r²SCAN+U single point, 101 runs: from 14 s (36 atoms, 4×4×4 k-mesh, light settings) to 8.6 min (72 atoms, 108 k-points, spin-polarised) on 16 vCPUs, summing to 2.4 h.", "r²SCAN+U single point, 2 runs (36 atoms, 16 k-points, spin-polarised, light settings): 20 to 24 s each on 4 vCPUs (AMD EPYC).", "r²SCAN+U relaxation, 13 runs: from 43 s (36 atoms, 98 k-points, 8 steps) to 20 min (72 atoms, 60 k-points, spin-polarised, 14 steps) on 16 vCPUs (AMD EPYC), summing to 64 min.", "r²SCAN+U relaxation, 5 runs (spin-polarised): from 9.0 min (36 atoms, 50 k-points, 9 steps) to 24 min (72 atoms, 49 k-points, 12 steps) on 16 vCPUs (AMD EPYC), summing to 86 min.", "r²SCAN+U single point with band energies, 2 runs (36 atoms, 6×6×6 k-mesh, spin-polarised): 79 s (bands at 23 k-points) and 2.1 min (bands at 90 k-points) on 16 vCPUs (AMD EPYC).", "Together these used 104 vCPU-hours."]}}